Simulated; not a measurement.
{"formula": "GdPtSi", "space_group": "I4_1md", "property": "Bader charges", "method": {"name": "r²SCAN, with Bader's analysis of the density", "program": "our DFT code", "known_error": "In our tests on over 100 crystals, our DFT code's and VASP's mean charges of an element differed by 0.01 e in the median, and by about 0.3 e at most, in perchlorates, where our DFT code's match a calculation with all the electrons."}, "notes": ["A Bader charge is not an oxidation state: in a salt it's usually smaller, and in an alloy it also counts how the atoms share the space.", "Our own script averages the atoms' charges, and gives any maximum of the density on a bond between two like atoms of a non-metal or metalloid to those atoms.", "Electrons between the atoms, as in an electride, count as an atom's unless the density has a maximum there.", "The values leave out spin–orbit coupling.", "The remaining notes are on the crystal's structure and ground state.", "r²SCAN can choose the wrong magnetic order in a metal."], "caution": "The crystal's structure or ground state is in some doubt; see the notes after the results.", "values": {"mean_charges_e": {"Gd": 1.72, "Pt": -2.03, "Si": 0.32}, "mean_basin_volumes_Å3": {"Gd": 17.2, "Pt": 27.5, "Si": 16.5}}, "structure": {"cell": {"a": 4.134, "c": 14.327}, "sites": [["Gd", "4a", 0, 0, 0], ["Pt", "4a", 0, 0, 0.4139], ["Si", "4a", 0, 0, 0.581]], "relaxed_in": "r²SCAN", "starting_structure": "a calculated one from the Materials Project"}, "ground_state": {"method": "r²SCAN", "program": "our DFT code", "energy_above_hull_meV_per_atom": 0, "magnetic_order": "antiferromagnetic", "kind_of_order_is_decided_in_this_method": false}, "notes_on_the_results": {"notes": ["The remaining notes are on the crystal's structure and ground state.", "The magnetic order is undecided, since the lowest states are too close to rank with confidence."]}, "run_times": {"this_property": ["Our DFT code, r²SCAN single point with Bader charges (24 atoms, 200 k-points, spin-polarised): 4.4 min on 16 vCPUs (AMD EPYC)."]}}